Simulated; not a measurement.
{"formula": "CrCo2Zn", "space_group": "P4/mmm", "property": "Bader charges", "method": {"name": "r²SCAN, with Bader's analysis of the density", "program": "our DFT code", "known_error": "In our tests on over 100 crystals, our DFT code's and VASP's mean charges of an element differed by 0.01 e in the median, and by about 0.3 e at most, in perchlorates, where our DFT code's match a calculation with all the electrons."}, "notes": ["A Bader charge is not an oxidation state: in a salt it's usually smaller, and in an alloy it also counts how the atoms share the space.", "Our own script averages the atoms' charges, and gives any maximum of the density on a bond between two like atoms of a non-metal or metalloid to those atoms.", "Electrons between the atoms, as in an electride, count as an atom's unless the density has a maximum there.", "The remaining notes are on the crystal's structure and ground state.", "r²SCAN puts the magnetic metals Cr, Fe and Co too low in energy beside many of their compounds, so one that has been made can seem unstable, most of all where that element is among its competing phases.", "r²SCAN can give a metal moments that are too large, or that the real one lacks, and can choose the wrong order."], "caution": "The crystal's structure or ground state is in some doubt; see the notes after the results.", "structure": {"cell": {"a": 2.82, "c": 5.834}, "sites": [["Cr", "1a", 0, 0, 0], ["Co", "2h", 0.5, 0.5, 0.2359], ["Zn", "1b", 0, 0, 0.5]], "relaxed_in": "r²SCAN", "starting_structure": "a calculated one from the Alexandria database"}, "values": {"mean_charges_e": {"Cr": 0.63, "Co": -0.37, "Zn": 0.1}, "mean_basin_volumes_Å3": {"Cr": 10.1, "Co": 12.3, "Zn": 11.7}}, "ground_state": {"method": "r²SCAN", "program": "our DFT code", "energy_above_hull_meV_per_atom": 151, "magnetic_order": "antiferromagnetic"}, "notes_on_the_results": {"notes": ["The remaining notes are on the crystal's structure and ground state.", "The crystal's relaxation began in space group Pmmm with 4 atoms in the primitive cell, and ended within 0.03 Å of the higher symmetry of space group P4/mmm.", "In its magnetic order, a distortion strains the crystal by up to 0.6% and shifts atoms by up to 0.05 Å, which is averaged out in the structure that is given."]}, "run_times": {"this_property": ["Our DFT code, r²SCAN single point with Bader charges (16 atoms, 1,152 k-points, spin-polarised): 1.8 min on 16 vCPUs (Intel Xeon)."]}}